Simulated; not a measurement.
{"property": "adsorption energy", "adsorbate": "Hf(NMe2)4", "adsorbate_name": "tetrakis(dimethylamido)hafnium", "adsorbate_formula": "C8H24HfN4", "surface": "bare TiC(100)", "series": ["Adsorption of Hf(NMe2)4 on the bare (100) faces of cubic nitrides and carbides, changing the compound"], "definition": "The energy of the slab with one adsorbate, less those of the relaxed clean slab and the free adsorbate, so that a negative one means binding. It has no zero-point, thermal or spin–orbit term.", "method": "Plane-wave PAW DFT, with a dipole correction and Gaussian smearing of 0.2 eV, extrapolated to none. r²SCAN+rVV10 relaxed the slabs at a cutoff of 570 eV with a shifted 2×2 mesh, and their energies are single points with a Γ-centred 3×3 mesh. rev-vdW-DF2 and vdW-DF2 each relaxed the lowest structure and its references again, with no search of its own (so a looser form may be lower in it) and with the slab scaled to its own lattice, at 510 eV (570 for vdW-DF2). The free adsorbate is in a box, at Γ with 0.01 eV of smearing, relaxed from a conformer that the learned potential OrbMol chose. The DFT code's cutoffs are the middle of a smooth edge, and its single points have its search for lower electronic states. The slab's runs have no spin.", "slab": "The slab was cut from the bulk crystal, with 4 atomic layers. The lowest 2 are held at the bulk's places. Its cell has 52 Ti and 52 C, and one adsorbate on one side, which is 0.82 per nm².", "search": "The learned potential PET-MAD with D3 and another learned potential proposed poses from 240 starts and 48 further moves. DFT took a few steps in 10 trials, and went on to relax 3. The search was for the whole molecule, and didn't look for its reactions, whose products may lie much lower. Starts were put in contact, so a barrier may lie between the gas and a structure here.", "known_errors": "Against 5 measured energies of small molecules on RuO₂, IrO₂ and TiN, r²SCAN+rVV10 failed our check. It missed them by 0.47 eV on average (41% of their mean), mostly binding too strongly. The other methods' errors in the energies were 31% in rev-vdW-DF2, 17% in vdW-DF2 and 36% in RPBE. None of those adsorbates had Hf. Against the RPA on its own structures, on Cu, Ru, Mo and TiN, r²SCAN+rVV10 bound molecules more strongly by 0.42 eV on average (44%, in 38 cases), and atoms and radicals by 0.45 eV (12%, in 17). rev-vdW-DF2 did so by 21% and 13%. In 70 random cases, two searches that were at least as thorough as this one differed by over 0.05 eV in five (by up to 1.2 eV, or about 50%), and in a sixth only one of them found a minimum with the molecule whole. So a lower structure is missed in a few per cent or more. In 25 cases, 1.3 to 2 times the area moved the energy by 0.02 eV on average (1%), and 0.19 at most. On ten metallic faces two more held layers moved CO's and O's energies by 0.06 eV on average (2%), and by 0.13 at most.", "adsorption_energy_eV": {"r²SCAN+rVV10": -2.66, "rev-vdW-DF2": -2.32, "vdW-DF2": -1.53}, "agreement": "The 3 functionals agree on the sign. They span 1.13 eV, or 42% of r²SCAN+rVV10's value.", "log10_of_the_desorption_rate_per_s": {"about": "Only an estimate, which takes the binding energy for the barrier. Its prefactor of 1e16 per second is assumed, and could be off by two or three powers of ten. Each 0.1 eV of error in the energy is about another, and r²SCAN+rVV10 mostly binds too strongly, so the true rate is probably higher, and may lie outside the range. A reaction may come first.", "150 °C": {"r²SCAN+rVV10": -16, "range_over_the_functionals": [-16, -2]}, "300 °C": {"r²SCAN+rVV10": -7, "range_over_the_functionals": [-7, 3]}}, "in_r²SCAN+rVV10": {"geometry": {"about": "A bond here is a distance within 0.4 Å of the sum of two covalent radii, or 0.3 Å with H.", "binding": "Its Hf is bonded to 1 C of the surface; 3 of its N are each bonded to 1 Ti of the surface.", "bonds_to_the_surface": {"adsorbate Hf (which had bonds to 4 N) to surface C (which had bonds to 5 Ti)": {"ang": [2.42], "bond_index_ICOBI": [0.47]}, "adsorbate N (which had bonds to 2 C and 1 Hf) to surface Ti (which had 5 C among its neighbours)": {"ang": [2.28, 2.29, 2.52], "bond_index_ICOBI": [0.36, 0.36, 0.21]}}, "height_of_its_lowest_N_over_the_outermost_C_and_Ti_ang": 2.37, "its_most_changed_bonds_free_and_adsorbed_ang": {"Hf–N": [[2.034, 2.199], [2.034, 2.195], [2.034, 2.09], [2.035, 2.074]], "C–N": [[1.445, 1.47], [1.445, 1.466], [1.445, 1.466], [1.449, 1.466]], "C–H": [[1.101, 1.088], [1.096, 1.105], [1.092, 1.1], [1.096, 1.088]]}, "largest_move_in_the_slab_but_for_H_ang": {"Ti": 0.18}, "shortest_distance_to_its_periodic_images_ang": 3.54}, "parts_of_the_energy_eV": {"straining_the_slab": 0.48, "straining_the_adsorbate": 1.93, "between_its_periodic_images_without_the_slab": -0.03, "joining_the_two_in_those_shapes": -5.04}, "rVV10's_term_within_the_whole_eV": -1.22, "bader_charges_e": {"net_on_the_adsorbate's_atoms": -0.11, "at_its_closest_bonds_before_and_after": {"adsorbate Hf (which had bonds to 4 N)": [2.4, 2.39], "surface C (which had bonds to 5 Ti)": [-1.74, -1.9], "adsorbate N (which had bonds to 2 C and 1 Hf)": [-1.27, -1.25], "surface Ti (which had 5 C among its neighbours)": [1.78, 1.84]}}, "dipole_of_the_free_adsorbate_debye": 0.01, "work_function_clean_and_covered_eV": [4.51, 3.69], "d_band_centre_of_the_clean_site_from_the_fermi_level_eV": {"Ti": 1.78}, "structure": {"about": "In Å, from the slab's nearest atom, with z along the outward normal.", "cell_ang": [[11.016, 0.0, 0.0], [0.0, 11.016, 0.0], [0.0, 0.0, 31.0]], "adsorbate": ["Hf -2.19 0.13 2.45", "C -3.59 -2.35 2.80", "N -4.03 -1.06 2.28", "C -5.23 -0.69 3.02", "H -3.61 -2.35 3.90", "H -4.22 -3.18 2.44", "H -2.57 -2.61 2.48", "H -5.97 -1.50 2.96", "H -5.71 0.19 2.59", "H -5.01 -0.50 4.08", "C 0.74 0.86 2.94", "N -0.03 -0.20 2.27", "C 0.48 -1.46 2.82", "H 0.53 1.83 2.50", "H 0.50 0.90 4.02", "H 1.81 0.67 2.83", "H -0.11 -2.32 2.50", "H 0.50 -1.42 3.92", "H 1.52 -1.65 2.48", "C -3.99 2.55 2.78", "N -2.64 2.16 2.37", "C -1.74 3.24 2.76", "H -4.73 1.80 2.52", "H -4.27 3.49 2.27", "H -4.04 2.76 3.85", "H -0.76 3.13 2.30", "H -2.16 4.20 2.43", "H -1.61 3.29 3.85", "C -2.40 0.94 5.47", "N -2.10 -0.11 4.52", "C -1.73 -1.30 5.28", "H -2.67 1.87 4.98", "H -3.24 0.66 6.14", "H -1.54 1.15 6.12", "H -1.48 -2.14 4.63", "H -0.85 -1.10 5.92", "H -2.54 -1.62 5.95"], "nearest_atoms_of_the_slab": ["Ti 0.00 0.00 0.00", "Ti -4.25 -0.85 0.01", "C -2.13 -0.40 0.09", "Ti -2.57 1.78 -0.12", "C -0.42 2.14 -0.06", "C -3.83 -2.98 -0.10", "Ti -5.11 3.41 -0.18", "C -4.69 1.29 -0.05", "C 0.42 -2.14 -0.10", "C -2.99 3.85 -0.11", "Ti -0.86 4.26 -0.18", "Ti -1.70 -2.56 -0.18", "Ti 2.54 -1.70 -0.18", "C 2.12 0.43 -0.05", "Ti 1.69 2.55 -0.17", "Ti -6.80 0.85 -0.18", "C -6.38 -1.28 -0.05", "Ti -5.95 -3.39 -0.18", "C -5.53 5.52 -0.07", "Ti -3.41 -5.07 -0.20", "C -1.29 6.37 -0.06", "Ti 0.84 -4.23 -0.18", "C 1.26 4.67 -0.06", "C 2.95 -3.81 -0.07", "C -7.22 2.97 -0.06"]}}, "as_the_other_functionals_relaxed_it": {"rev-vdW-DF2": {"lattice_longer_by_percent": 0.0, "bond_from_its_Hf_to_C_ang": 2.44}, "vdW-DF2": {"lattice_longer_by_percent": 2.0, "bond_from_its_Hf_to_C_ang": 2.52}}, "orbital_levels_from_the_vacuum_eV": {"about": "An empty level within 1.2 eV of the vacuum is left out.", "r²SCAN+rVV10": {"free_adsorbate": {"highest_filled": -4.74}}}, "runs_below": "They are those on the slab with its adsorbate, and any that ran out of memory. The references' had like inputs, and are left out with their warnings. The first steps were stopped after six on purpose, which the DFT code can call a failure.", "run_times": ["run in the DFT code that needed more memory, 2 runs: 73 to 390 s each on 8 vCPUs (AMD EPYC).", "relaxations with a learned potential, and not DFT (141 atoms): 53 s on one shared H100.", "search for poses with the learned potential PET-MAD-S 1.6.0 and D3 (141 atoms): 1,772 s on 16 vCPUs (Intel Xeon).", "r²SCAN+rVV10 first steps from several poses in the DFT code, 3 runs (141 atoms): 1,094 to 2,118 s each on 8 vCPUs (Intel Xeon).", "r²SCAN+rVV10 relaxation, 3 runs (141 atoms): 538 to 1,059 s each on 8 vCPUs (AMD EPYC, Intel Xeon).", "r²SCAN+rVV10 single point, 2 runs (141 atoms): 478 to 569 s each on 16 vCPUs (AMD EPYC, Intel Xeon).", "rev-vdW-DF2 relaxation (141 atoms): 576 s on 8 vCPUs (AMD EPYC).", "rev-vdW-DF2 single point (141 atoms): 100 s on 16 vCPUs (Intel Xeon).", "vdW-DF2 relaxation (141 atoms): 889 s on 8 vCPUs (Intel Xeon).", "vdW-DF2 single point (141 atoms): 271 s on 16 vCPUs (Intel Xeon)."]}